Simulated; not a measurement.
{"formula": "ZrRh5Al4", "space_group": "P4/mmm", "property": "Bader charges", "method": {"name": "r²SCAN, with Bader's analysis of the density", "program": "our DFT code", "known_error": "In our tests on over 100 crystals, our DFT code's and VASP's mean charges of an element differed by 0.01 e in the median, and by about 0.3 e at most, in perchlorates, where our DFT code's match a calculation with all the electrons."}, "notes": ["Sites are numbered by element in the order of the structure's list, and are given only where an element's atoms differ by 0.05 e or more.", "A Bader charge is not an oxidation state: in a salt it's usually smaller, and in an alloy it also counts how the atoms share the space.", "Our own script averages the atoms' charges, and gives any maximum of the density on a bond between two like atoms of a non-metal or metalloid to those atoms.", "Electrons between the atoms, as in an electride, count as an atom's unless the density has a maximum there."], "structure": {"cell": {"a": 2.968, "c": 15.953}, "sites": [["Zr", "1a", 0, 0, 0], ["Rh", "1d", 0.5, 0.5, 0.5], ["Rh", "2h", 0.5, 0.5, 0.1236], ["Rh", "2h", 0.5, 0.5, 0.3133], ["Al", "2g", 0, 0, 0.2145], ["Al", "2g", 0, 0, 0.4054]], "relaxed_in": "r²SCAN", "starting_structure": "a calculated one from the Alexandria database"}, "values": {"mean_charges_e": {"Zr": 1.49, "Rh": -1.95, "Al": 2.06}, "charges_of_unlike_sites_e": {"Rh1": -2.04, "Rh2": -1.82, "Rh3": -2.03, "Al1": 2.03, "Al2": 2.1}, "mean_basin_volumes_Å3": {"Zr": 13.4, "Rh": 21.3, "Al": 5.1}}, "ground_state": {"method": "r²SCAN", "program": "our DFT code", "energy_above_hull_meV_per_atom": 23, "magnetic_order": "none"}, "run_times": {"this_property": ["Our DFT code, r²SCAN single point with Bader charges (10 atoms, 676 k-points): 22 s on 4 vCPUs (AMD EPYC)."]}}